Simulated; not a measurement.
{"formula": "LaNiPt", "space_group": "P-6m2", "property": "orbital make-up of the electronic states", "method": {"name": "r²SCAN, with Löwdin's projections of the states", "program": "our DFT code", "known_error": "In our tests on 61 crystals, our DFT code and VASP agreed within 0.05 eV on a centre and 1 point on a share nine times in ten, but another choice of orbitals often changes a share by 10 to 60% of itself, and typically moves a centre by 0.1 eV, or by 0.3 for an early metal's d and 0.7 for a metal's p."}, "notes": ["Our DFT code projects the states on free atoms' orbitals, made orthogonal by Löwdin's method, and our own script averages over energy, so counts and shares are approximate.", "A shell's centre is the mean energy of the middle 80% of its filled states, over all its element's atoms, and its marks are the means around their 10% and 90% points. Its count includes its share of the bonds, so a formally empty shell has one too.", "Energies are from the Fermi level, and states are counted down to −12 eV, or −17 for La 5d. A shell may have gaps between its marks, so its centre is a mean and needn't be a level. Weight in a distant band can pull a mark far out, and the centre too.", "Densities of states are of both spins, and are converged to about 5%, except beside narrow peaks and in dips. Those at the Fermi level are averaged over about 0.1 eV, so beside a steep edge they take in its tail.", "The rest of the states lies in shells that aren't named, such as most elements' outer s, or in no orbital, as between the atoms. Most metals' empty p shells aren't projected on, so their neighbours' counts and shares take in part of that weight.", "The d shell of La is wide enough to take in part of the neighbours' states, so its weight in the filled states and at the Fermi level can be too high.", "The f shell of La is empty in the free atom, so its count is mixed in from other states, and its weight in the filled states and at the Fermi level depends much on the projection.", "These states are calculated without spin–orbit coupling, which would split Pt 5d.", "The remaining notes are on the crystal's structure and ground state.", "r²SCAN can give a metal moments that are too large, or that the real one lacks, and can choose the wrong order."], "values": {"filled_shells": {"La 5d": {"electrons_per_atom": 2.1, "centre_eV": -2.96, "lower_mark_eV": -5.2, "upper_mark_eV": -0.7}, "La 4f": {"electrons_per_atom": 0.2, "centre_eV": -2.37, "lower_mark_eV": -4.3, "upper_mark_eV": -0.7}, "Ni 3d": {"electrons_per_atom": 8.8, "centre_eV": -1.88, "lower_mark_eV": -4.0, "upper_mark_eV": -0.9}, "Pt 5d": {"electrons_per_atom": 9.0, "centre_eV": -3.72, "lower_mark_eV": -4.7, "upper_mark_eV": -1.7}}, "states_at_the_fermi_level_per_eV_per_atom": 0.47, "mean_states_per_eV_per_atom_in_ranges_from_the_fermi_level": {"−1.5 to 0 eV": 1.16, "−0.3 to 0 eV": 0.46, "0 to 0.3 eV": 0.86, "0 to 1.5 eV": 0.89}, "shares_at_the_fermi_level_percent": {"La 5d": 38, "Ni 3d": 26, "Pt 5d": 12, "La 4f": 3, "the rest": 22}, "states_at_the_fermi_level_per_eV_per_atom_of_its_element": {"La 5d": 0.53, "La 4f": 0.037, "Ni 3d": 0.36, "Pt 5d": 0.17}}, "structure": {"cell": {"a": 4.238, "c": 4.077}, "sites": [["La", "1a", 0, 0, 0], ["Ni", "1d", "1/3", "2/3", 0.5], ["Pt", "1f", "2/3", "1/3", 0.5]], "relaxed_in": "r²SCAN", "starting_structure": "a calculated one from the Alexandria database"}, "ground_state": {"method": "r²SCAN", "program": "our DFT code", "energy_above_hull_meV_per_atom": 68, "magnetic_order": "antiferromagnetic"}, "notes_on_the_results": {"notes": ["Within 1.5 eV of the Fermi level the density of states, per eV and atom and averaged over about 0.1 eV, is highest (2.78) at −1.40 eV. It stays above half of that from −2.28 to −0.93 eV, which reaches beyond those 1.5 eV. Within 1.5 eV of the Fermi level it is lowest (0.38) at −0.35 eV.", "The remaining notes are on the crystal's structure and ground state.", "Spin–orbit coupling takes the ground state's density of states at the Fermi level from 0.47 to 0.58 per eV per atom."]}, "run_times": {"this_property": ["Our DFT code, r²SCAN single point with density of states (6 atoms, 500 k-points, 2,592-point k-mesh for the density of states, spin-polarised): 24 s on 16 vCPUs (AMD EPYC)."]}}